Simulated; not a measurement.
{"formula": "C4H4Br2CuN8O6", "space_group": "P2_1/c", "property": "electric field gradients and quadrupole couplings", "method": {"name": "r²SCAN+rVV10", "program": "dft", "known_error": "In our tests on 74 crystals, none a known magnet or with a U, 83 quadrupole couplings lay typically 10% from the measured ones, but small ones can be far off, and in four salts with nearly degenerate d orbitals Fe's Mössbauer splittings were mostly 1.6 to 3 times too large."}, "notes": ["The gradients are for atoms at rest. Vzz is the tensor's principal value of largest size. A coupling is the size of eQVzz/h, for the isotope's tabulated quadrupole moment Q (Stone, IAEA, INDC(NDS)-0833, 2021). A site's number counts its element's sites in the structure's order.", "The gradients are those of the magnetic state, whose order, uneven filling of the orbitals or slight distortion can give a site a gradient or an asymmetry that the structure's symmetry forbids. Where it makes a site's atoms differ, the largest is given. An NQR line leaves out the hyperfine field of that order, which would split it.", "Our tests had no ²H, and no ¹⁴N in a molecule. Where water or a CH₃, NH₃ or NH₄ group turns, a measured coupling is an average, and can be far smaller.", "The remaining notes are on the crystal's structure and ground state.", "Without a U, the gap in r²SCAN+rVV10 of a compound with moments on an open d shell can be several times too narrow.", "r²SCAN+rVV10 can choose the wrong magnetic order, or give one to a crystal that really has none."], "caution": "Some of these results are doubtful; see the notes after them.", "values": {"sites": {"Cu": {"Vzz_1e21_V_per_m2": -13.8, "asymmetry": 0.14, "Vzz_axis": "at 89° to its shortest bond (to N)", "isotope": "63Cu", "quadrupole_coupling_size_MHz": 73.4, "highest_NQR_line_MHz": 36.8}, "C1": {"Vzz_1e21_V_per_m2": -2.96, "asymmetry": 0.24}, "C2": {"Vzz_1e21_V_per_m2": -3.18, "asymmetry": 0.15}, "O1": {"Vzz_1e21_V_per_m2": 18.4, "asymmetry": 0.37, "isotope": "17O", "quadrupole_coupling_size_MHz": 11.4, "highest_NQR_line_MHz": 3.34}, "O2": {"Vzz_1e21_V_per_m2": 19.7, "asymmetry": 0.08, "isotope": "17O", "quadrupole_coupling_size_MHz": 12.2, "highest_NQR_line_MHz": 3.65}, "O3": {"Vzz_1e21_V_per_m2": 19.0, "asymmetry": 0.12, "isotope": "17O", "quadrupole_coupling_size_MHz": 11.8, "highest_NQR_line_MHz": 3.52}, "N1": {"Vzz_1e21_V_per_m2": 6.16, "asymmetry": 0.81, "isotope": "14N", "quadrupole_coupling_size_MHz": 3.04, "highest_NQR_line_MHz": 2.9}, "N2": {"Vzz_1e21_V_per_m2": -9.31, "asymmetry": 0.5, "isotope": "14N", "quadrupole_coupling_size_MHz": 4.6, "highest_NQR_line_MHz": 4.03}, "N3": {"Vzz_1e21_V_per_m2": -6.74, "asymmetry": 0.77, "isotope": "14N", "quadrupole_coupling_size_MHz": 3.33, "highest_NQR_line_MHz": 3.14}, "N4": {"Vzz_1e21_V_per_m2": -10.1, "asymmetry": 0.34, "isotope": "14N", "quadrupole_coupling_size_MHz": 4.98, "highest_NQR_line_MHz": 4.15}, "H1": {"Vzz_1e21_V_per_m2": 2.76, "asymmetry": 0.09, "isotope": "2H", "quadrupole_coupling_size_MHz": 0.19, "highest_NQR_line_MHz": 0.147}, "H2": {"Vzz_1e21_V_per_m2": 2.58, "asymmetry": 0.09, "isotope": "2H", "quadrupole_coupling_size_MHz": 0.178, "highest_NQR_line_MHz": 0.138}, "Br": {"Vzz_1e21_V_per_m2": -45.3, "asymmetry": 0.08, "isotope": "79Br", "quadrupole_coupling_size_MHz": 338, "highest_NQR_line_MHz": 169}}}, "structure": {"cell": {"a": 9.355, "b": 6.646, "c": 9.238, "beta": 94.25}, "sites": [["Cu", "2a", 0, 0, 0], ["C", "4e", 0.228, 0.2041, 0.4596], ["C", "4e", 0.4032, 0.1839, 0.1096], ["O", "4e", 0.0254, 0.5304, 0.288], ["O", "4e", 0.1169, 0.6947, 0.0597], ["O", "4e", 0.3049, 0.5455, 0.2583], ["N", "4e", 0.1834, 0.1405, 0.0293], ["N", "4e", 0.293, 0.0686, 0.1234], ["N", "4e", 0.3674, 0.1718, 0.5062], ["N", "4e", 0.4413, 0.0073, 0.4641], ["H", "4e", 0.1674, 0.1163, 0.3783], ["H", "4e", 0.5082, 0.1688, 0.1662], ["Br", "4e", 0.1595, 0.6836, 0.2365]], "relaxed_in": "r²SCAN+rVV10", "starting_structure": "a measured one from the Crystallography Open Database"}, "ground_state": {"method": "r²SCAN+rVV10", "program": "dft", "energy_above_hull_meV_per_atom": 840, "magnetic_order": "ferromagnetic", "kind_of_order_is_decided_in_this_method": false}, "notes_on_the_results": {"notes": ["Among the atoms of Cu, Vzz lies along 2 different directions.", "By Löwdin's projections, Cu's d orbitals hold 9.28 electrons, and dxy + dx²−y² − (dxz + dyz)/2 − dz² is −0.60, with z along the axis of Vzz. These counts move charge from anions to cations, so they compare only between sites with like neighbours, and to about 0.03 electron. A positive imbalance makes Vzz more positive, but uneven p orbitals, which aren't counted, often outweigh it.", "Where the asymmetry is near 1, Vzz's sign and axis say little.", "The remaining notes are on the crystal's structure and ground state.", "The magnetic order is undecided, since the lowest states are too close to rank with confidence."]}, "run_times": {"this_property": ["r²SCAN+rVV10 single point with electric field gradients (50 atoms, 64 k-points, spin-polarised): 72 s on 16 vCPUs (AMD EPYC).", "r²SCAN+rVV10 single point (50 atoms, 64 k-points, spin-polarised): 92 s on 16 vCPUs (AMD EPYC).", "Together these used 44 vCPU-minutes."]}}